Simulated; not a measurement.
{"formula": "TlPbBiS3", "space_group": "P2_1/m", "property": "refractive index and optical absorption", "method": {"name": "r²SCAN+rVV10 by independent particles, moved to HSE06's gap, without excitons, local fields, phonons or spin–orbit coupling", "program": "dft", "known_error": "In our test on PbTe, whose gap spin–orbit coupling nearly closes, this method falsely made it a solar cell of 28% efficiency."}, "notes": ["If p, d or f levels of Tl, Pb and Bi form a band edge, spin–orbit coupling mixes them, which can brighten a weak or forbidden transition, though not one that parity forbids, and can shrink the spread between polarisations.", "The onsets share the error of HSE06's gap. In our tests on 56 compounds of Tl, Pb or Bi, HSE06 without spin–orbit coupling missed the measured gap by 0.5 eV on average, and was usually too wide.", "Coordinates of k are in the reciprocal axes of the conventional cell.", "The remaining notes are on the crystal's structure and ground state.", "The ground state's two gaps alone don't show whether spin–orbit coupling has inverted the bands.", "Without spin–orbit coupling, the gap in r²SCAN+rVV10 of a compound of Pb, Bi or Po can be far wider than the real one, as it is in PbTe and Bi₂Te₃.", "With spin–orbit coupling a gap in r²SCAN+rVV10 is usually too narrow, unless the bands are inverted, so it needn't be nearer the real one than the gap without."], "caution": "Some of these results are doubtful; see the notes after them.", "values": {"refractive_index_at_long_wavelengths": 3.58, "electronic_permittivity": 12.8, "refractive_index_at_589_nm": 4.37, "refractive_index_at_589_nm_by_polarisation": {"at 6° from c": 4.21, "along b": 4.33, "nearly perpendicular to the bc plane": 4.54}, "birefringence_at_long_wavelengths": 0.091, "birefringence_at_589_nm": 0.333, "abbe_number": null, "onset_of_direct_absorption_at_1_per_μm_eV": 1.2, "onset_above_band_gap_eV": 0.21, "onset_of_direct_absorption_at_10_per_μm_eV": 2.08, "direct_absorption_at_589_nm_per_μm": 10, "efficiency_of_an_ideal_solar_cell_0.5_μm_thick_by_direct_absorption_percent": 26.5}, "structure": {"cell": {"a": 7.715, "b": 4.123, "c": 10.066, "beta": 93.08}, "sites": [["Tl", "2e", 0.0799, 0.25, 0.1662], ["Pb", "2e", 0.7508, 0.25, 0.5006], ["Bi", "2e", 0.4163, 0.25, 0.8321], ["S", "2e", 0.1171, 0.25, 0.6583], ["S", "2e", 0.4476, 0.25, 0.3278], ["S", "2e", 0.7151, 0.25, 0.0094]], "relaxed_in": "r²SCAN+rVV10", "starting_structure": "a calculated one from the Alexandria database"}, "ground_state": {"method": "r²SCAN+rVV10", "program": "dft", "energy_above_hull_meV_per_atom": 6, "magnetic_order": "none"}, "notes_on_the_results": {"notes": ["Spin–orbit coupling takes much of HSE06's gap, so this spectrum, which lacks it, may be far from the real one.", "Every transition is moved up by 0.24 eV, which makes the least direct gap 1.01 eV, as in HSE06. That is also its band gap, to within 0.02 eV.", "The transition across r²SCAN+rVV10's least direct gap, at a point near k = (0.05, 0, 0.5), is weak: its Kane energy 2|p|²/m is 0.58 eV, as a mean over polarisations. The first transition at that point whose mean Kane energy is 1 eV or more lies 1.40 eV higher.", "Some polarisation reaches 1 per μm at 1.08 eV, and at 1.24 eV all of them do, a spread of 0.16 eV. The first polarisation lies at 31° from a and the last at 24° from a, 56° apart.", "Up to 8 eV, the mean ε₂, smoothed by 0.1 eV, has a peak of 31 at 3.5 eV.", "Light of 589 nm lies above the direct gap, so the index there is the real part of a complex one, which we haven't tested and which can change fast with the wavelength. The mean index rises by 0.4538 from 656 to 486 nm, for an Abbe number of 7.4, which doesn't count, since the crystal absorbs at or near those wavelengths.", "Sunlight (AM1.5G) offers 48.3 mA/cm² above the band gap of 1.00 eV, of which a film 500 nm thick on a mirror, with no reflection at its front, absorbs 40.8. With only the radiative loss of a perfect absorber with that gap, a film's efficiency would be 26.5%.", "Spin–orbit coupling, which is left out, narrows the least direct gap by 0.51 eV, and may move the onsets by as much. A solar cell's efficiency could be far from this one.", "Spin–orbit coupling may invert these bands, which would make this spectrum's edge false.", "The remaining notes are on the crystal's structure and ground state.", "Learned potentials relaxed some other structures of this formula and put them higher, and DFT didn't calculate them, so one may still be lower."]}, "run_times": {"this_property": ["HSE06 single point with band energies (12 atoms, 70 k-points, bands at 6 k-points): 19 s on 16 vCPUs (AMD EPYC).", "r²SCAN+rVV10 single point with independent-particle optics (12 atoms, 60 k-points, 30-point k-mesh for the optics, 118 bands, k·p interpolation between the k-points): 53 s on 4 vCPUs (Intel Xeon).", "r²SCAN+rVV10 single point with independent-particle optics (12 atoms, 60 k-points, 1 k-point for the optics, 19 empty bands): 32 s on 4 vCPUs (Intel Xeon).", "Together these used 11 vCPU-minutes."]}}